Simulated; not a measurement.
{"formula": "Ca2FeAuN", "space_group": "P4/mmm", "property": "Mössbauer parameters", "of": {"nucleus": "197Au"}, "method": {"name": "r²SCAN", "program": "dft", "known_error": "Those of linear gold(I) were 11 to 38% too small, and those of square-planar gold(III) up to 1.9 mm/s off, most of all where the measured one is near zero. These runs use the DFT code's usual PAW data, as the ground state did."}, "notes": ["The hyperfine field rests on the calculated magnetic order, leaves out its orbital and dipolar parts, which can be as large, and isn't given as a value. It has hardly been tested at this nucleus, and may be several times off.", "Spin–orbit coupling is left out, which can move the gradients at and beside Au. In our tests it moved some heavy elements' by next to nothing, and Bi's in Bi₂Se₃ by over half.", "The gradients are those of the magnetic state, whose order, uneven filling of the orbitals or slight distortion can give a site a gradient or an asymmetry that the structure's symmetry forbids.", "The line was fitted to shifts from −1.47 to +2.45 mm/s, so one outside that range may be further off.", "The remaining notes are on the crystal's structure and ground state.", "r²SCAN can give a metal moments that are too large, or that the real one lacks, and can choose the wrong order.", "r²SCAN puts the magnetic metals Cr, Fe and Co too low in energy beside many of their compounds, so this crystal's energy above the hull may be too high."], "caution": "Some of these results are doubtful; see the notes after them.", "structure": {"cell": {"a": 5.023, "c": 3.654}, "sites": [["Ca", "2e", 0, 0.5, 0.5], ["Fe", "1a", 0, 0, 0], ["Au", "1c", 0.5, 0.5, 0], ["N", "1b", 0, 0, 0.5]], "relaxed_in": "r²SCAN", "starting_structure": "a calculated one from the Alexandria database"}, "values": {"sites": {"Au": {"isomer_shift_mm_per_s": null, "quadrupole_splitting_mm_per_s": -0.21, "contact_hyperfine_field_T": null}}}, "ground_state": {"method": "r²SCAN", "program": "dft", "energy_above_hull_meV_per_atom": 52, "magnetic_order": "antiferromagnetic"}, "notes_on_the_results": {"notes": ["The parameters are for atoms at rest. Velocities are for the γ ray of 77.3 keV. The splitting has the sign of eQVzz, for the ground level's tabulated quadrupole moment Q of +547 mb (Stone, IAEA, INDC(NDS)-0833, 2021).", "At Au the isomer shift comes out as +6.91 mm/s.", "At Au, a coarser mesh of k-points changes the quadrupole splitting by 0.09 mm/s.", "So its gradient, in 10²¹ V/m², isn't given as a value: Vzz = −1.96 along c and η = 0.", "At Au the calculation gives a contact hyperfine field of size 0.1 T.", "By Löwdin's projections in the DFT code, Au's d orbitals hold 9.71 electrons, and dxy + dx²−y² − (dxz + dyz)/2 − dz² is 0.00, with z along the axis of Vzz. These counts move charge from anions to cations, so they compare only between sites with like neighbours, and to about 0.03 electron. A positive imbalance makes Vzz more positive, but uneven p orbitals, which aren't counted, often outweigh it.", "The isomer shift is against a source in Pt, from the density at the nucleus by a straight line that is fitted to the measured shifts of 12 sites. It misses those by nearly a fifth of their range, so the shift isn't given as a value."]}, "run_times": {"this_property": ["r²SCAN single point with electric field gradients (10 atoms, 13×13×13 k-mesh, spin-polarised): 43 s on 16 vCPUs (Intel Xeon).", "r²SCAN single point with electric field gradients on a coarser k-mesh as a check (10 atoms, 10×10×10 k-mesh, spin-polarised): 2.4 min on 4 vCPUs (Intel Xeon).", "r²SCAN single point (10 atoms, 8×8×8 k-mesh, spin-polarised): 17 s on 16 vCPUs (AMD EPYC).", "Together these used 25 vCPU-minutes."]}}